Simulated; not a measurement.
{"formula": "HgZnS2", "space_group": "Pna2_1", "property": "large polarons", "method": {"name": "r²SCAN, by Fröhlich's model and Feynman's solution of it, from the band masses, the Born charges and the vibrations at Γ", "program": "dft", "known_error": "In our tests on six simple semiconductors and halides, the electrons' coupling lay within 20% of the value that follows from measurements in five (listed by Devreese, arXiv:cond-mat/0004497) and was half of it in CuCl (whose measured phonon we took from memory), and holes, edges of d or f bands and compounds of Pb, Bi or Po weren't tested."}, "notes": ["Spin–orbit coupling is left out. Where an edge is made of the levels of Hg, other than s levels, it can change that carrier's mass severalfold, and the other values change with the mass.", "Masses are in electron masses, at the polar phonons' energy from each band edge, and α is the Fröhlich coupling. The model leaves out short-range forces, which can trap a carrier whatever its α."], "caution": "Some of these results are doubtful; see the notes after them.", "values": {"electron_frohlich_coupling": 0.579, "electron_polaron_binding_meV": 16, "electron_polaron_mass_m_e": 0.14, "hole_frohlich_coupling": 1.45, "hole_polaron_binding_meV": 40, "hole_polaron_mass_m_e": 1.3, "mean_longitudinal_polar_phonon_meV": 27}, "structure": {"cell": {"a": 6.876, "b": 8.001, "c": 6.549}, "sites": [["Hg", "4a", 0.0878, 0.1244, 0], ["Zn", "4a", 0.0781, 0.6258, 0.0032], ["S", "4a", 0.0664, 0.6099, 0.6467], ["S", "4a", 0.0975, 0.1397, 0.6096]], "relaxed_in": "r²SCAN", "starting_structure": "a calculated one from the Alexandria database"}, "ground_state": {"method": "r²SCAN", "program": "dft", "energy_above_hull_meV_per_atom": 22, "magnetic_order": "none"}, "notes_on_the_results": {"notes": ["ε∞ is 6.82 and ε₀ is 13.3, and 1/ε∞ − 1/ε₀, as a mean over directions, is 0.0712. The longitudinal polar modes that screen most lie between 9 and 40 meV. One mean stands for them only roughly.", "Electrons, at Γ: the conductivity mass is 0.12, and α uses ⟨√m⟩² = 0.12. Summed over the polar modes, α is 0.58, and with a mean phonon of 27 meV the length √(ħ/2mω) is 33.8 Å. The polaron is bound by 15.9 meV, and its mass is 0.14.", "Holes, at Γ: the conductivity mass is 0.97, and α uses ⟨√m⟩² = 0.77, over 2 bands. Summed over the polar modes, α is 1.45, and with a mean phonon of 27 meV the length √(ħ/2mω) is 13.5 Å. The polaron is bound by 40.4 meV, and its mass is 1.3. With the band's anisotropy, the coupling adds to the polaron's mass, to first order, as α = 1.65 would in a round band. By direction and band, the masses run from about 0.12 to 1.7 or more, so one mass stands for them only roughly.", "Each band within 0.12 eV of an edge is calculated out to 0.4 Å⁻¹ from it, and interpolated smoothly between the calculated directions. The conductivity mass is from the carriers' mean squared speed in those bands, by Boltzmann's weights. Their kT is set to two fifths of the phonons' energy, so that a parabolic band's current would be carried at that energy.", "For the coupling and the range of masses, a band is taken as a parabola in each direction, which understates α and the polaron's mass where it flattens further out. Where it doesn't reach the phonons' energy, the parabola is fitted where it comes nearest to that, and is rough. In the coupling, a split-off band counts by its Boltzmann factor at 300 K, or is left out if it's over 0.04 eV away and flat in some direction. A polaron's mass is the conductivity mass times the factor that Feynman's whole solution gives for the ellipsoid that best fits its band.", "With so narrow a calculated gap, ε∞ and a light band's mass can be far off, and the polarons' values with them.", "The remaining notes are on the crystal's structure and ground state.", "Without spin–orbit coupling, a narrow gap in r²SCAN of a compound of Sb, Te, Hg or Tl can be too wide as well as too narrow."]}, "run_times": {"this_property": ["r²SCAN DFPT Γ-point phonons, permittivity and Born charges with their ground state (16 atoms, 72 k-points, 294-point k-mesh for the density and further k-points of its own for the field's response): 9.0 min on 16 vCPUs (Intel Xeon).", "r²SCAN single point with band energies (16 atoms, 36 k-points, bands at 56 k-points): 26 s on 16 vCPUs (Intel Xeon).", "Together these used 2.5 vCPU-hours."]}}